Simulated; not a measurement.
{"formula": "NiPd7Pt4", "space_group": "P-3m1", "property": "orbital make-up of the electronic states", "method": {"name": "r²SCAN, with Löwdin's projections of the states", "program": "our DFT code", "known_error": "In our tests on 61 crystals, our DFT code and VASP agreed within 0.05 eV on a centre and 1 point on a share nine times in ten, but another choice of orbitals often changes a share by 10 to 60% of itself, and typically moves a centre by 0.1 eV, or by 0.3 for an early metal's d and 0.7 for a metal's p."}, "notes": ["Our DFT code projects the states on free atoms' orbitals, made orthogonal by Löwdin's method, and our own script averages over energy, so counts and shares are approximate.", "A shell's centre is the mean energy of the middle 80% of its filled states, over all its element's atoms, and its marks are the means around their 10% and 90% points. Its count includes its share of the bonds, so a formally empty shell has one too.", "Energies are from the Fermi level, and states are counted down to −12 eV. A shell may have gaps between its marks, so its centre is a mean and needn't be a level. Weight in a distant band can pull a mark far out, and the centre too.", "Densities of states are of both spins, and are converged to about 5%, except beside narrow peaks and in dips. Those at the Fermi level are averaged over about 0.1 eV, so beside a steep edge they take in its tail.", "The rest of the states lies in shells that aren't named, such as most elements' outer s, or in no orbital, as between the atoms. Most metals' empty p shells aren't projected on, so their neighbours' counts and shares take in part of that weight.", "These states are calculated without spin–orbit coupling, which would split Pt 5d.", "The remaining notes are on the crystal's structure and ground state.", "r²SCAN can give a metal moments that are too large, or that the real one lacks, and can choose the wrong order."], "caution": "The crystal's structure or ground state is in some doubt; see the notes after the results.", "values": {"filled_shells": {"Ni 3d": {"electrons_per_atom": 8.6, "centre_eV": -2.28, "lower_mark_eV": -4.2, "upper_mark_eV": -0.8}, "Pd 4d": {"electrons_per_atom": 9.2, "centre_eV": -2.71, "lower_mark_eV": -5.0, "upper_mark_eV": -0.6}, "Pt 5d": {"electrons_per_atom": 8.9, "centre_eV": -3.21, "lower_mark_eV": -5.7, "upper_mark_eV": -0.6}}, "states_at_the_fermi_level_per_eV_per_atom": 1.34, "mean_states_per_eV_per_atom_in_ranges_from_the_fermi_level": {"−1.5 to 0 eV": 1.6, "−0.3 to 0 eV": 1.56, "0 to 0.3 eV": 1.02, "0 to 1.5 eV": 0.52}, "shares_at_the_fermi_level_percent": {"Pd 4d": 58, "Pt 5d": 34, "Ni 3d": 2, "the rest": 6}, "states_at_the_fermi_level_per_eV_per_atom_of_its_element": {"Ni 3d": 0.37, "Pd 4d": 1.34, "Pt 5d": 1.35}}, "structure": {"cell": {"a": 2.75, "c": 27.067}, "sites": [["Ni", "1a", 0, 0, 0], ["Pd", "1b", 0, 0, 0.5], ["Pd", "2c", 0, 0, 0.2468], ["Pd", "2d", "1/3", "2/3", 0.0747], ["Pd", "2d", "1/3", "2/3", 0.3303], ["Pt", "2d", "1/3", "2/3", 0.5848], ["Pt", "2d", "1/3", "2/3", 0.8388]], "relaxed_in": "r²SCAN", "starting_structure": "a calculated one from the Alexandria database"}, "ground_state": {"method": "r²SCAN", "program": "our DFT code", "energy_above_hull_meV_per_atom": 30, "magnetic_order": "ferrimagnetic", "kind_of_order_is_decided_in_this_method": false}, "notes_on_the_results": {"notes": ["Within 1.5 eV of the Fermi level the density of states, per eV and atom and averaged over about 0.1 eV, is highest (1.81) at the lower end of that range. Within 1.5 eV of the Fermi level it is lowest (0.25) at the upper end of that range.", "The remaining notes are on the crystal's structure and ground state.", "The magnetic order is undecided, since the lowest states are too close to rank with confidence."]}, "run_times": {"this_property": ["Our DFT code, r²SCAN single point with density of states (12 atoms, 675 k-points, 2,187-point k-mesh for the density of states, spin-polarised): 3.2 min on 16 vCPUs (Intel Xeon)."]}}